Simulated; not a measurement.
{"material": "amorphous SiO₂/largely crystalline HfO₂ with an oxide layer of 75% Ba and 25% Cs", "family": "dipole layers between amorphous silica and largely crystalline hafnia", "design": {"dopant": "Ba", "codopant": "Cs", "share": 25}, "added_cations_1e14_per_cm2": {"Ba": 5.44, "Cs": 1.81}, "method": "Learned potentials made this structure. NEP89 quenched the two films, and PET-MAD relaxed them, and then, with every mass set to 25 u, melted the middle of the stack at 5000 K, held it at 3200 K for 4.5 ps, cooled it to 1400 K in 9 ps and then to 100 K, and relaxed it. r²SCAN at 500 eV (PAW, Γ point, dipole correction) then relaxed it for up to 12 steps, towards 0.12 eV/Å. Atoms tagged 0 stayed where the potentials put them, and those tagged 2 moved as one body. The undoped stacks' and crystalline oxides' values were calculated beforehand in the DFT code, with the same PAW files. A threshold shift is the vacuum step of a blank, which is the same stack with a layer of HfO₂, less this stack's.", "check_against_measurements": "This method missed its check: for six elements, differences between mean shifts were 0.32 V off, where 0.25 was allowed and predicting no change gives 0.44. That supports a large change's direction, and not its size. The other quantities are unchecked. No measured shift was compared for Ba. No measured shift was compared for Cs.", "limits": "There is no silicon channel, gate metal or fixed charge, and the layer was put at the interface by hand. The potentials have no explicit long-range electrostatics. PET-MAD's energies favour large dipoles more than r²SCAN's do, so it probably exaggerates differences between layers. The slab's free faces can set its gap. The melt's height is fixed by an assumed volume for each oxide, which the added thickness mostly repeats.", "note": "This is one small glass. Its step scatters from glass to glass by 0.6 to 1.2 V, depending on the layer, so only the mean of many is a prediction. A state's shares are as the DFT code divides it among the atoms, and another division would give other shares.", "zero_of_the_shifts": "The blank only adds HfO₂ to HfO₂, which should shift nothing, yet its vacuum step lies 0.26 ± 0.05 V from that of the stack with no layer, for an unknown cause. So the zero of these shifts is unsure by about that much, and those from the blank were mostly more negative than the measured ones.", "threshold_shift_of_all_cells_V": {"mean": -1.542, "standard_error": 0.089, "cells": 127, "mean_from_the_stack_with_no_layer": -1.273}, "r2SCAN": {"vacuum_step_hafnia_less_silica_eV": 0.483, "slab_gap_eV": 3.662, "highest_filled_state_shares": {"Si": 0.0, "O": 0.95, "Hf": 0.04, "Cs": 0.0, "Ba": 0.0}, "lowest_empty_state_shares": {"Si": 0.13, "O": 0.62, "Hf": 0.03, "Cs": 0.07, "Ba": 0.15}, "threshold_shift_V": -2.565, "largest_force_left_eV_per_angstrom": 0.093, "dopants": {"Ba": {"effective_coordination_number": 4.83, "oxygen_bond_angstrom": 2.669, "share_of_its_oxygens_on_Si": 0.5, "share_of_its_oxygens_on_Hf": 0.57}, "Cs": {"effective_coordination_number": 5.13, "oxygen_bond_angstrom": 2.998, "share_of_its_oxygens_on_Si": 0.56, "share_of_its_oxygens_on_Hf": 0.56}}, "Si_O_Si_bridges": 43, "oxygens_on_one_Si": 10, "O_O_bonds": 0}, "structure_from_the_learned_potentials": {"cell_angstrom": [10.5, 10.5, 30.0], "elements": "Si Si Si O O Si O Si O O O O O Si O Si O Si O O O Si O O Si O O O O O Si Si Si O Si Si O Si O O O O Si O Si O O O O O Si Si O O O Si Si O O O Si O O Si O O O O O O O O Hf O O O Hf O O O O O O O O O O O Hf Hf O O O O Hf O Hf Hf Hf Hf Hf O O O O Hf O Hf O Hf Hf O O O O Hf O O Hf O Hf Hf Hf O O Hf Hf O Hf Hf O O O O Hf O O O O O O O O O Cs Cs O Ba O O Ba O Ba Ba O O O Ba Ba", "tags": "100000100111101010100010000011111100110000011010001111111110111101101000122212212212222111111221112121211212122211211122211221112212212111221221111111111111111", "positions_angstrom": [[5.59, 9.066, 11.858], [4.351, 6.326, 8.866], [2.448, 8.462, 8.018], [2.838, 4.144, 6.178], [7.627, 9.33, 5.32], [5.653, 1.527, 7.767], [5.187, 0.756, 9.112], [7.677, 0.293, 6.014], [6.146, 0.677, 6.448], [0.349, 4.246, 13.106], [9.483, 8.419, 9.974], [3.97, 6.24, 10.41], [5.819, 10.44, 12.596], [7.079, 5.138, 6.12], [9.039, 10.041, 11.949], [1.261, 4.443, 6.427], [2.276, 4.393, 10.601], [0.442, 7.311, 6.368], [4.622, 9.065, 10.547], [1.574, 8.473, 6.634], [0.241, 3.421, 5.626], [9.214, 2.897, 5.943], [8.511, 4.544, 11.983], [8.537, 1.519, 5.283], [8.112, 7.9, 5.95], [5.745, 7.101, 8.708], [7.882, 7.853, 7.571], [10.353, 6.924, 7.819], [10.373, 3.636, 10.391], [2.002, 1.255, 13.086], [0.12, 7.487, 9.307], [9.672, 0.863, 11.181], [7.905, 5.979, 11.547], [0.461, 6.136, 10.154], [7.291, 6.694, 8.56], [4.309, 4.074, 6.856], [3.011, 2.768, 18.231], [8.591, 8.61, 11.311], [3.362, 9.729, 8.366], [4.557, 2.524, 7.168], [8.149, 4.062, 5.558], [8.451, 0.153, 7.432], [8.473, 1.536, 8.3], [7.011, 8.628, 11.094], [4.02, 10.293, 9.721], [7.405, 5.312, 7.712], [1.433, 8.406, 9.277], [3.285, 7.091, 7.932], [7.002, 2.208, 8.37], [9.685, 7.836, 5.516], [4.468, 2.576, 17.41], [9.916, 3.66, 11.967], [7.992, 6.255, 9.949], [5.007, 7.901, 12.845], [9.344, 2.113, 12.2], [1.976, 0.281, 11.836], [3.754, 4.811, 11.19], [8.802, 1.161, 9.839], [1.812, 9.24, 12.251], [4.376, 4.826, 8.291], [5.291, 6.317, 13.144], [6.381, 5.893, 11.996], [4.745, 3.622, 11.109], [0.953, 4.618, 9.684], [0.984, 4.418, 8.047], [3.164, 0.661, 10.741], [4.543, 1.056, 16.842], [9.368, 2.627, 7.54], [0.687, 0.678, 10.839], [7.318, 6.586, 5.385], [1.026, 5.926, 5.79], [5.529, 4.662, 5.93], [6.21, 6.531, 20.491], [3.775, 6.419, 22.894], [6.262, 1.173, 24.653], [3.775, 9.918, 22.896], [4.046, 2.817, 20.277], [6.305, 6.419, 22.696], [1.058, 6.415, 22.717], [7.824, 5.486, 19.901], [6.262, 4.67, 24.651], [3.463, 1.165, 24.714], [5.121, 1.232, 20.988], [8.702, 8.167, 24.717], [1.017, 4.666, 24.673], [6.262, 8.176, 24.646], [9.032, 2.912, 22.902], [5.423, 2.828, 18.735], [5.774, 9.702, 19.892], [0.376, 1.133, 17.64], [0.101, 2.714, 18.899], [10.22, 4.621, 21.008], [1.879, 0.322, 16.721], [6.304, 9.926, 22.692], [2.314, 6.416, 24.297], [9.269, 0.075, 17.456], [9.694, 6.226, 19.743], [0.806, 2.813, 20.746], [10.15, 1.164, 23.197], [9.101, 9.352, 19.302], [7.555, 9.917, 24.281], [9.82, 8.027, 20.8], [1.059, 9.917, 22.716], [2.067, 5.372, 16.583], [0.606, 10.177, 19.25], [2.314, 2.915, 24.296], [7.231, 8.107, 19.704], [10.147, 4.664, 23.199], [5.103, 8.184, 21.125], [7.555, 6.417, 24.284], [2.314, 9.916, 24.297], [9.031, 9.915, 22.9], [5.38, 9.197, 17.958], [2.636, 8.159, 16.965], [6.307, 2.915, 22.694], [1.372, 4.188, 18.009], [2.417, 1.563, 20.774], [3.545, 10.091, 19.495], [7.555, 2.913, 24.283], [3.462, 8.166, 24.713], [4.893, 4.669, 23.177], [0.939, 7.09, 17.106], [2.909, 6.277, 20.527], [1.059, 2.91, 22.715], [3.778, 2.918, 22.898], [3.506, 9.901, 17.554], [1.914, 10.012, 20.727], [0.196, 7.024, 15.285], [4.892, 8.17, 23.175], [4.894, 1.168, 23.177], [2.337, 8.101, 20.898], [1.018, 8.168, 24.674], [8.701, 4.663, 24.715], [4.88, 4.604, 21.089], [10.148, 8.166, 23.199], [1.442, 6.223, 19.112], [10.133, 1.265, 21.167], [9.761, 7.785, 18.17], [1.018, 1.168, 24.674], [8.704, 1.163, 24.715], [2.353, 4.187, 20.22], [9.032, 6.416, 22.905], [3.461, 4.668, 24.712], [0.606, 2.904, 16.451], [6.834, 10.241, 15.639], [0.082, 9.979, 14.594], [5.823, 6.083, 14.593], [2.572, 3.032, 14.621], [4.587, 3.645, 16.245], [3.844, 5.46, 12.767], [7.655, 2.618, 20.4], [10.092, 5.263, 17.825], [9.44, 4.813, 15.404], [6.437, 2.042, 11.395], [4.508, 6.389, 19.35], [8.82, 7.223, 12.206], [7.556, 0.127, 19.696], [1.46, 6.938, 12.908], [4.619, 6.213, 16.792]]}, "structure_after_r2SCAN": {"cell_angstrom": [10.5, 10.5, 30.0], "elements": "Si Si Si O O Si O Si O O O O O Si O Si O Si O O O Si O O Si O O O O O Si Si Si O Si Si O Si O O O O Si O Si O O O O O Si Si O O O Si Si O O O Si O O Si O O O O O O O O Hf O O O Hf O O O O O O O O O O O Hf Hf O O O O Hf O Hf Hf Hf Hf Hf O O O O Hf O Hf O Hf Hf O O O O Hf O O Hf O Hf Hf Hf O O Hf Hf O Hf Hf O O O O Hf O O O O O O O O O Cs Cs O Ba O O Ba O Ba Ba O O O Ba Ba", "tags": "100000100111101010100010000011111100110000011010001111111110111101101000122212212212222111111221112121211212122211211122211221112212212111221221111111111111111", "positions_angstrom": [[5.597, 9.058, 11.819], [4.351, 6.326, 8.866], [2.448, 8.462, 8.018], [2.838, 4.144, 6.178], [7.627, 9.33, 5.32], [5.653, 1.527, 7.767], [5.153, 0.782, 9.114], [7.677, 0.293, 6.014], [6.146, 0.677, 6.448], [0.277, 4.247, 13.11], [9.472, 8.392, 9.954], [3.96, 6.256, 10.403], [5.808, 10.46, 12.507], [7.079, 5.138, 6.12], [8.994, 10.025, 11.907], [1.261, 4.443, 6.427], [2.275, 4.402, 10.612], [0.442, 7.311, 6.368], [4.653, 9.036, 10.492], [1.574, 8.473, 6.634], [0.241, 3.421, 5.626], [9.214, 2.897, 5.943], [8.473, 4.493, 11.928], [8.537, 1.519, 5.283], [8.112, 7.9, 5.95], [5.745, 7.101, 8.708], [7.882, 7.853, 7.571], [10.353, 6.924, 7.819], [10.382, 3.61, 10.385], [1.843, 1.131, 13.068], [0.13, 7.471, 9.316], [9.664, 0.831, 11.158], [7.897, 5.954, 11.538], [0.446, 6.117, 10.152], [7.291, 6.694, 8.56], [4.309, 4.074, 6.856], [2.684, 3.022, 18.045], [8.587, 8.576, 11.294], [3.362, 9.729, 8.366], [4.557, 2.524, 7.168], [8.149, 4.062, 5.558], [8.451, 0.153, 7.432], [8.473, 1.536, 8.3], [7.01, 8.581, 11.077], [4.011, 10.282, 9.731], [7.405, 5.312, 7.712], [1.433, 8.397, 9.268], [3.285, 7.091, 7.932], [7.002, 2.208, 8.37], [9.685, 7.836, 5.516], [4.167, 2.752, 17.293], [9.895, 3.634, 11.956], [7.978, 6.23, 9.941], [5.035, 7.924, 12.846], [9.354, 2.078, 12.185], [1.898, 0.152, 11.826], [3.747, 4.845, 11.21], [8.785, 1.17, 9.832], [1.716, 9.109, 12.212], [4.376, 4.826, 8.291], [5.296, 6.339, 13.164], [6.389, 5.887, 12.028], [4.749, 3.667, 11.065], [0.957, 4.607, 9.694], [0.984, 4.418, 8.047], [3.127, 0.574, 10.782], [4.101, 1.25, 16.657], [9.368, 2.627, 7.54], [0.656, 0.578, 10.768], [7.318, 6.586, 5.385], [1.026, 5.926, 5.79], [5.529, 4.662, 5.93], [5.763, 6.675, 20.367], [3.34, 6.554, 22.765], [5.827, 1.308, 24.524], [3.34, 10.053, 22.766], [3.636, 2.966, 20.148], [5.869, 6.554, 22.567], [0.622, 6.55, 22.588], [7.388, 5.668, 19.742], [5.826, 4.805, 24.521], [3.027, 1.3, 24.584], [4.684, 1.353, 20.855], [8.267, 8.302, 24.587], [0.581, 4.8, 24.544], [5.827, 8.31, 24.517], [8.596, 3.047, 22.772], [5.074, 2.895, 18.649], [5.316, 9.882, 19.808], [-0.095, 1.281, 17.52], [-0.3, 2.856, 18.778], [9.776, 4.758, 20.872], [1.465, 0.58, 16.576], [5.869, 10.061, 22.563], [1.878, 6.551, 24.167], [8.805, 0.229, 17.294], [9.274, 6.377, 19.636], [0.396, 2.969, 20.627], [9.714, 1.299, 23.067], [8.629, 9.49, 19.192], [7.12, 10.052, 24.152], [9.37, 8.185, 20.679], [0.623, 10.052, 22.586], [1.71, 5.539, 16.505], [0.155, 10.313, 19.077], [1.878, 3.05, 24.167], [6.765, 8.288, 19.596], [9.711, 4.799, 23.07], [4.627, 8.308, 20.984], [7.119, 6.552, 24.154], [1.878, 10.051, 24.168], [8.596, 10.05, 22.77], [4.93, 9.391, 17.847], [2.172, 8.36, 16.809], [5.871, 3.05, 22.564], [0.968, 4.351, 17.908], [2.006, 1.726, 20.626], [3.07, 10.274, 19.353], [7.119, 3.048, 24.153], [3.027, 8.301, 24.584], [4.458, 4.804, 23.048], [0.513, 7.227, 17.02], [2.481, 6.466, 20.418], [0.624, 3.045, 22.585], [3.342, 3.052, 22.768], [3.076, 10.088, 17.426], [1.424, 10.193, 20.594], [-0.212, 7.086, 15.204], [4.457, 8.305, 23.046], [4.459, 1.303, 23.047], [1.881, 8.282, 20.742], [0.582, 8.302, 24.544], [8.265, 4.798, 24.585], [4.464, 4.754, 20.949], [9.712, 8.301, 23.069], [1.004, 6.384, 19.014], [9.769, 1.36, 21.021], [9.314, 7.93, 18.054], [0.583, 1.303, 24.544], [8.269, 1.298, 24.586], [1.925, 4.338, 20.077], [8.597, 6.551, 22.775], [3.026, 4.803, 24.582], [0.141, 3.069, 16.345], [6.472, 10.253, 15.595], [-0.21, 9.965, 14.551], [5.83, 6.115, 14.619], [2.23, 2.804, 14.791], [4.408, 3.827, 16.149], [3.856, 5.502, 12.768], [7.26, 2.777, 20.293], [9.69, 5.419, 17.709], [8.932, 4.918, 15.342], [6.434, 2.085, 11.396], [4.058, 6.533, 19.199], [8.824, 7.189, 12.187], [7.104, 0.297, 19.563], [1.338, 6.833, 13.094], [4.236, 6.379, 16.671]]}, "run_times": ["melt and quench of 2 cells with the learned potential PET-MAD, 64 runs (159 atoms): 1,975 to 6,452 s each on 4 vCPUs (AMD EPYC, Intel Xeon).", "r²SCAN relaxation, 127 runs (159 atoms): 155 to 1,009 s each on 16 vCPUs (AMD EPYC, Intel Xeon).", "HSE06 single point, 4 runs (159 atoms): 439 to 896 s each on 16 vCPUs (AMD EPYC, Intel Xeon).", "r²SCAN relaxation (159 atoms): 468 s on 16 vCPUs (AMD EPYC)."]}